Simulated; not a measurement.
{"formula": "C12H8N4S4Zn", "space_group": "C2/c", "property": "surface energy and band edges", "of": {"face": "(1 0 0)", "termination": "S, with CH at 1.33 Å beneath it as cut"}, "method": {"name": "r²SCAN+rVV10 on a slab, with HSE06 for the band edges that are marked so", "program": "dft", "known_error": "In our tests on ten faces, ionisation energies were on average 0.4 eV off in HSE06 and 0.8 in r²SCAN, and up to 1.1 and 1.7 too low (MgO), and seven faces' affinities 0.3 and 0.4 eV off on average, and up to 0.9 and 1.2; the surface energy is untested."}, "notes": ["The band edges are the crystal's own, and leave out the face's states in the gap.", "Layers, chains or molecules can stay where the learned potential left them, with forces under the limit, so the outer atoms' moves are unsure.", "The cut isn't flat, but goes round some atoms.", "The cut breaks no bond between nearest neighbours.", "The slab is bare and stoichiometric. A learned potential (PET-OMat) chose its cut and starting positions, from which r²SCAN+rVV10 relaxed it, with its middle held. A reconstruction may have been missed.", "The remaining notes are on the crystal's structure and ground state.", "The gap in r²SCAN+rVV10 is typically 20 to 30% too narrow, by our tests."], "values": {"surface_energy_J_per_m2": 0.11, "ionisation_energy_eV": 6.6, "electron_affinity_eV": 3.64, "ionisation_energy_hse06_eV": 7.07, "electron_affinity_hse06_eV": 3.31, "gap_at_face_eV": 2.79, "filled_surface_states_above_valence_top_eV": 0.17, "tensile_surface_stress_averaged_over_directions_N_per_m": 0.0, "outer_atoms_move_out_from_slab_middle_A": {"S": -0.03}}, "structure": {"cell": {"a": 15.561, "b": 9.436, "c": 10.971, "beta": 101.77}, "sites": [["Zn", "4e", 0, 0.049, 0.25], ["C", "8f", 0.0349, 0.2836, 0.9348], ["C", "8f", 0.0406, 0.3653, 0.5984], ["C", "8f", 0.0404, 0.1886, 0.0316], ["C", "8f", 0.0969, 0.2504, 0.4371], ["C", "8f", 0.1082, 0.3479, 0.5329], ["C", "8f", 0.1716, 0.1146, 0.7711], ["N", "8f", 0.0236, 0.172, 0.4042], ["N", "8f", 0.1077, 0.0447, 0.7426], ["H", "8f", 0.0895, 0.2942, 0.8882], ["H", "8f", 0.0981, 0.1226, 0.0603], ["H", "8f", 0.1473, 0.2348, 0.3829], ["H", "8f", 0.1681, 0.4096, 0.5558], ["S", "8f", 0.0572, 0.4925, 0.7186], ["S", "8f", 0.2431, 0.2873, 0.1901]], "relaxed_in": "r²SCAN+rVV10", "starting_structure": "a measured one from the Crystallography Open Database", "slab": {"atoms": 174, "thickness_A": 22.9, "surface_cell": {"a": 9.44, "b": 10.97, "gamma": 90.0}}}, "ground_state": {"method": "r²SCAN+rVV10", "program": "dft", "energy_above_hull_meV_per_atom": 239, "magnetic_order": "none"}, "notes_on_the_results": {"notes": ["The remaining notes are on the crystal's structure and ground state.", "Its volume ends 7% smaller than in the measured structure from which it began. The calculation leaves out thermal and zero-point expansion."]}, "run_times": {"this_property": ["The learned potential PET-OMat, first guess at the structure, which DFT may not use (58 atoms): 41 s on 4 vCPUs (AMD EPYC).", "The learned potential PET-OMat, screening and relaxations of candidate slabs, 5 runs: from 9 s (at most 128 atoms) to 22 min (at most 200 atoms, 6 faces) on 16 vCPUs, summing to 56 min.", "r²SCAN+rVV10 relaxation in a fixed cell, 6 runs (4 k-points, cell with vacuum): from 59 s (116 atoms, 8 steps) to 7.6 min (174 atoms, 19 steps) on 16 vCPUs (Intel Xeon), summing to 22 min.", "r²SCAN+rVV10 single point, 12 runs: from 18 s (58 atoms, 24 k-points) to 3.9 min (290 atoms, 4 k-points, cell with vacuum) on 16 vCPUs (Intel Xeon), summing to 11 min.", "r²SCAN+rVV10 single point with band energies, 5 runs: from 10 s (58 atoms, 15 k-points, bands at 1 k-point) to 4.2 min (290 atoms, 4 k-points, bands at 14 k-points, cell with vacuum) on 16 vCPUs, summing to 9.0 min.", "HSE06 single point with band energies (58 atoms, 18 k-points, bands at 4 k-points): 51 s on 32 vCPUs (Intel Xeon).", "HSE06 single point, 3 runs (cell with vacuum): from 2.9 min (116 atoms, 4 k-points) to 5.4 min (174 atoms, 2 k-points) on 16 vCPUs (Intel Xeon), summing to 12 min.", "Together these used 30 vCPU-hours.", "These runs were for 3 cuts of its faces together."]}}